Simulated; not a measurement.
{"formula": "CdIn2GeAs4", "space_group": "I-42m", "property": "Seebeck coefficient against doping and temperature", "of": {"carriers": "electrons"}, "method": {"name": "Boltzmann equation at a constant relaxation time, on r²SCAN's bands with spin–orbit coupling and without rVV10", "program": "The DFT code and BoltzTraP2 26.3.1", "known_error": "In our tests on six undoped semimetals at 300 K, it had the wrong sign in four, and missed the measured coefficients by 9 to 177 μV/K. In later tests with the DFT code on ScAs and WSi₂, whose bands overlap by over 1 eV, it had the right signs, and missed their small coefficients by up to 7 μV/K. In our tests on 18 doped crystals with gaps under 1 eV in r²SCAN, it missed 76 measured coefficients by 24 μV/K in the median, and nine in ten by under 100."}, "notes": ["BoltzTraP2 interpolated the bands from 146 k-points that symmetry leaves distinct, and misses further points near the edges by about 2 meV.", "The undoped values hang on the gap, and the coefficient above all on the assumption that electrons and holes have the same relaxation time. At 300 K they hold only for a perfect crystal, since a real one's defects can outnumber so few carriers.", "Each mass is that of one parabolic band with as many electrons and the same conductivity or Seebeck coefficient. Those are of the electrons alone, and count the undoped crystal's own among them.", "The values without an axis are for grains of all orientations side by side.", "While one sign of carrier conducts, the coefficient depends on how the relaxation time changes with energy, and not on its length. The second set of values has scattering in proportion to the density of states, which in doped crystals missed measurements by more, nearly always falling short, and sometimes had the wrong sign.", "Doping only moves the Fermi level in the static crystal's bands, which is crude at 10²¹ per cm³. Phonon drag and polarons are left out, and whether the crystal can be so doped or so heated isn't calculated."], "caution": "Some of these results are doubtful; see the notes after them.", "structure": {"cell": {"a": 6.024, "c": 11.69}, "sites": [["Cd", "2a", 0, 0, 0], ["In", "4d", 0, 0.5, 0.25], ["Ge", "2b", 0, 0, 0.5], ["As", "8i", 0.235, 0.235, 0.3811]], "relaxed_in": "r²SCAN+rVV10", "starting_structure": "a calculated one from the Alexandria database"}, "values": {"net_doping_per_cm3": [1e+18, 1e+19, 1e+20, 1e+21], "seebeck_coefficient_microvolt_per_K": {"300 K": [-73, -32, null, null], "600 K": [-111, -65, null, null], "900 K": [-91, -94, null, null]}, "seebeck_coefficient_with_scattering_by_density_of_states_microvolt_per_K": {"300 K": [-7, 2, null, null], "600 K": [-36, 1, null, null], "900 K": [-37, -4, null, null]}, "seebeck_coefficient_by_axis_microvolt_per_K": {"a": {"300 K": [-75, -33, null, null], "600 K": [-114, -66, null, null], "900 K": [-94, -96, null, null]}, "c": {"300 K": [-69, -31, null, null], "600 K": [-107, -62, null, null], "900 K": [-87, -90, null, null]}}, "conductivity_over_relaxation_time_1e18_per_ohm_m_s": {"300 K": [0.75, 3.7, null, null], "600 K": [0.84, 3.5, null, null], "900 K": [1.5, 3.4, null, null]}, "conductivity_over_relaxation_time_by_axis_1e18_per_ohm_m_s": {"a": {"300 K": [0.69, 3.6, null, null], "600 K": [0.79, 3.4, null, null], "900 K": [1.4, 3.3, null, null]}, "c": {"300 K": [0.88, 3.9, null, null], "600 K": [0.96, 3.8, null, null], "900 K": [1.7, 3.6, null, null]}}, "undoped_seebeck_coefficient_microvolt_per_K": {"300 K": -145, "600 K": -98, "900 K": -80}, "undoped_seebeck_coefficient_with_scattering_by_density_of_states_microvolt_per_K": {"300 K": -134, "600 K": -61, "900 K": -43}, "undoped_seebeck_coefficient_by_axis_microvolt_per_K": {"a": {"300 K": -148, "600 K": -99, "900 K": -82}, "c": {"300 K": -141, "600 K": -96, "900 K": -76}}, "undoped_conductivity_over_relaxation_time_1e18_per_ohm_m_s": {"300 K": 0.11, "600 K": 0.59, "900 K": 1.4}, "undoped_conductivity_over_relaxation_time_by_axis_1e18_per_ohm_m_s": {"a": {"300 K": 0.096, "600 K": 0.54, "900 K": 1.3}, "c": {"300 K": 0.13, "600 K": 0.68, "900 K": 1.5}}, "undoped_carriers_of_each_sign_per_cm3": {"300 K": 8.1e+16, "600 K": 7.9e+17, "900 K": 2.7e+18}, "fermi_level_above_the_conduction_band_bottom_eV": {"300 K": [0.14, 0.39, null, null], "600 K": [0.14, 0.37, null, null], "900 K": [0.18, 0.35, null, null]}, "conductivity_mass_in_electron_masses": {"300 K": [0.037, 0.077, null, null], "600 K": [0.046, 0.08, null, null], "900 K": [0.063, 0.086, null, null]}, "seebeck_mass_in_electron_masses": {"300 K": [0.025, 0.05, null, null], "600 K": [0.03, 0.051, null, null], "900 K": [0.041, 0.055, null, null]}, "highest_power_factor_over_relaxation_time_1e10_W_per_m_K2_s": {"300 K": 0.41, "600 K": 1.5, "900 K": 3.3}, "doping_at_that_power_factor_per_cm3": {"300 K": 3e+17, "600 K": 7e+18, "900 K": 2e+19}, "seebeck_coefficient_at_that_power_factor_microvolt_per_K": {"300 K": -117, "600 K": -74, "900 K": -74}, "with_a_coefficient_of_at_least_100_microvolt_per_K": {"highest_power_factor_over_relaxation_time_1e10_W_per_m_K2_s": {"600 K": 1.4, "900 K": 2.7}, "doping_at_that_power_factor_per_cm3": {"600 K": 2e+18, "900 K": 7e+18}, "seebeck_coefficient_at_that_power_factor_microvolt_per_K": {"600 K": -101, "900 K": -100}}, "gap_of_these_bands_eV": 0.09}, "ground_state": {"method": "r²SCAN+rVV10", "program": "dft", "energy_above_hull_meV_per_atom": 6, "magnetic_order": "none"}, "notes_on_the_results": {"notes": ["The undoped crystal's own electrons and holes change the coefficient by 10 μV/K or more up to 10¹⁸ per cm³ at 600 K and up to 10¹⁸ at 900 K, and the second set's often at heavier doping and lower temperature too. Those values hang on the gap, and on giving electrons and holes the same relaxation time. r²SCAN usually makes a gap too narrow. HSE06 gives these bands a gap of 0.44 eV.", "The bands have a gap of 0.09 eV, against a gap of 0.16 eV without spin–orbit coupling. A narrow gap or an overlap can change much with the method, and these results with it.", "Within 0.3 eV of their bottom, the conduction bands have minima at Γ (one valley).", "A null Seebeck coefficient at one doping is where the Fermi level would lie over 0.5 eV beyond the gap, which wasn't calculated.", "The highest power factor is sought among the dopings of 10¹⁷ to 10²¹ per cm³ that give the coefficient the carriers' own sign, and leave the Fermi level within 0.5 eV of the gap. At 900 K it is still rising at one of those limits. At 600 and 900 K its coefficient is under 100 μV/K in size, so the carriers' own conduction of heat would leave a poor thermoelectric.", "The remaining notes are on the crystal's structure and ground state.", "In r²SCAN+rVV10, a gap as narrow as this crystal's is often half the real one, or less."]}, "run_times": {"this_property": ["r²SCAN single point, 2 runs (8 atoms): 11 s (75 k-points) and 14 s (200 k-points) on 4 vCPUs (AMD EPYC).", "r²SCAN single point with band energies, 4 runs (8 atoms, 5×5×5 k-mesh): from 9 s (bands at 3 k-points) to 22 s (bands at 70 k-points) on 4 vCPUs (AMD EPYC), summing to 56 s.", "r²SCAN+SOC single point with band energies, 4 runs (8 atoms, 5×5×5 k-mesh): from 18 s (bands at 12 k-points) to 40 s (bands at 78 k-points) on 16 vCPUs (AMD EPYC), summing to 1.8 min.", "BoltzTraP2, band interpolation and Boltzmann transport (8 atoms, 8 bands, 146 irreducible k-points): 8 s on 4 vCPUs (AMD EPYC).", "BoltzTraP2, band interpolation and search for valleys (8 atoms, 8 bands, 146 irreducible k-points): 9 s on 4 vCPUs (AMD EPYC).", "Together these used 36 vCPU-minutes."]}}